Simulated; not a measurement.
{"formula": "Bi12SiO20", "space_group": "I23", "property": "relaxed structure and ground state", "method": {"name": "rev-vdW-DF2", "program": "VASP 6.6.1", "in_general": "The crystal is relaxed with density functional theory in VASP, a plane-wave PAW code, using rev-vdW-DF2, a nonlocal van der Waals functional, with spin. DFT starts from a learned potential's guess (PET-MAD or PET-OMat) where that lies near the starting structure, and from the starting structure too where the guess goes far. A few collinear magnetic orders are tried wherever a moment survives, and the relaxation keeps the starting symmetry unless such an order lowers it. All this is at 0 K, for perfectly ordered crystals, without zero-point energy, spin–orbit coupling or a Hubbard U. VASP gives the energies, forces and stresses, and our own optimiser moves the atoms and the cell, with the stress corrected for the finite cutoff.", "caveats": ["Spin–orbit coupling, which is left out, may narrow this gap. In our tests on 266 insulators with bismuth, pooled over methods from PBE and r²SCAN to hybrids and G₀W₀, it took 0.45 eV off the gap in the median, and up to 1.7."]}, "structure": {"cell": {"a": 10.146}, "sites": [["Bi", "24f", 0.0143, 0.1758, 0.318], ["Si", "2a", 0, 0, 0], ["O", "8c", 0.198, 0.198, 0.198], ["O", "8c", 0.4053, 0.4053, 0.4053], ["O", "24f", 0.0129, 0.3678, 0.7561]], "relaxed_in": "rev-vdW-DF2", "starting_structure": "a measured one from the Crystallography Open Database", "before_relaxation": {"space_group": "I23", "cell": {"a": 10.104}, "sites": [["Bi", "24f", 0.0159, 0.1757, 0.3173], ["Si", "2a", 0, 0, 0], ["O", "8c", 0.1965, 0.1965, 0.1965], ["O", "8c", 0.406, 0.406, 0.406], ["O", "24f", 0.0147, 0.3655, 0.7528]]}}, "values": {"volume_Å3_per_atom": 15.82, "density_g_per_cm3": 9.08, "formation_energy_eV_per_atom": -1.481, "band_gap_eV": 2.37, "least_direct_gap_eV": 2.67, "magnetic_order": "none"}, "measured": ["Measured at an unlisted temperature: a = 10.104 Å (Appl. Phys. A 74, S1016, 2002; COD 1533225). The relaxed volume is 1.2% larger. In the measured cell, the relaxed fractional coordinates put every atom within 0.05 Å of its measured place."], "notes_on_the_results": {"notes": ["Relaxed Bi₁₂SiO₂₀: space group I23, 33 atoms in the primitive cell, 15.82 Å³ per atom, 9.08 g/cm³", "Neighbours: Bi has 5 O (3 at 2.11 to 2.24 and 2 at 2.60 to 2.65 Å) [2 more O at 3.06 to 3.14 Å]. Si has 4 O at 1.66 Å [SiO₄ tetrahedron]. O1 has 3 Bi at 2.24 Å. O2 has 1 Si at 1.66 Å and 3 Bi at 2.65 Å. O3 has 3 Bi (1 at 2.11, 1 at 2.24 and 1 at 2.60 Å, the nearest two 118° apart). The shortest Bi–Bi distance is 3.58 Å and Bi–Si 3.69 Å.", "Formation energy: −1.481 eV per atom, from rhombohedral Bi (space group R-3m), Si (space group Fd-3m) and O₂ molecules.", "Magnetism: no moments survive from a start with parallel spins.", "Band gap (rev-vdW-DF2): 2.37 eV, indirect, from Γ to H. The least direct gap is 2.67 eV, at a point near k = (0.6, 0, 0). Spin–orbit coupling, which is left out, may narrow this gap. In our tests on 266 insulators with bismuth, pooled over methods from PBE and r²SCAN to hybrids and G₀W₀, it took 0.45 eV off the gap in the median, and up to 1.7. Here k is in the reciprocal axes of the conventional cell."]}, "run_times": {"this_calculation": ["The learned potential PET-MAD, first guess at the structure, which DFT may not use (33 atoms): 16 s on 4 vCPUs (AMD EPYC).", "VASP, rev-vdW-DF2 single point (33 atoms, 2×2×2 k-mesh, spin-polarised, light settings): 4.0 min on 32 vCPUs (Intel Xeon).", "The learned potential PET-OMat, finite-difference Hessian to precondition DFT's relaxation, 2 runs (33 atoms): 10 s each on 4 vCPUs (AMD EPYC).", "VASP, rev-vdW-DF2 relaxation, 2 runs (33 atoms): 5.3 min (2×2×2 k-mesh, 4 steps) and 8.6 min (4×4×4 k-mesh, 3 steps) on 32 vCPUs (AMD EPYC).", "VASP, rev-vdW-DF2 single point with band energies (33 atoms, 3×3×3 k-mesh, bands at 62 k-points): 12 min on 32 vCPUs (AMD EPYC).", "Together these used 16 vCPU-hours."]}}